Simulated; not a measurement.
{"formula": "C8H14CdCl2N6O2", "space_group": "P-1", "property": "electric field gradients and quadrupole couplings", "method": {"name": "r²SCAN+rVV10", "program": "dft", "known_error": "In our tests on 74 crystals, 83 quadrupole couplings of various elements lay typically 10% from the measured ones, and within 25% four times in five, though small ones can be far off."}, "notes": ["The gradients are for atoms at rest. Vzz is the tensor's principal value of largest size. A coupling is the size of eQVzz/h, for the isotope's tabulated quadrupole moment Q (Stone, IAEA, INDC(NDS)-0833, 2021). A site's number counts its element's sites in the structure's order.", "Our tests had no ²H, and no ¹⁴N in a molecule. Where water or a CH₃, NH₃ or NH₄ group turns, a measured coupling is an average, and can be far smaller.", "The remaining notes are on the crystal's structure and ground state.", "In a crystal of molecules, the gap in r²SCAN+rVV10 was typically 35 to 45% narrower than by G₀W₀ in our tests."], "values": {"sites": {"Cd": {"Vzz_1e21_V_per_m2": -6.31, "asymmetry": 0.38}, "C1": {"Vzz_1e21_V_per_m2": 3.67, "asymmetry": 0.1}, "C2": {"Vzz_1e21_V_per_m2": 2.36, "asymmetry": 0.25}, "C3": {"Vzz_1e21_V_per_m2": 3.82, "asymmetry": 0.03}, "C4": {"Vzz_1e21_V_per_m2": 3.69, "asymmetry": 0.29}, "C5": {"Vzz_1e21_V_per_m2": 2.99, "asymmetry": 0.27}, "C6": {"Vzz_1e21_V_per_m2": 3.73, "asymmetry": 0.29}, "C7": {"Vzz_1e21_V_per_m2": 2.35, "asymmetry": 0.28}, "C8": {"Vzz_1e21_V_per_m2": 2.96, "asymmetry": 0.2}, "O1": {"Vzz_1e21_V_per_m2": -14.4, "asymmetry": 0.27, "isotope": "17O", "quadrupole_coupling_size_MHz": 8.88, "highest_NQR_line_MHz": 2.63}, "O2": {"Vzz_1e21_V_per_m2": -13.7, "asymmetry": 0.34, "isotope": "17O", "quadrupole_coupling_size_MHz": 8.48, "highest_NQR_line_MHz": 2.49}, "N1": {"Vzz_1e21_V_per_m2": -9.56, "asymmetry": 0.07, "isotope": "14N", "quadrupole_coupling_size_MHz": 4.72, "highest_NQR_line_MHz": 3.62}, "N2": {"Vzz_1e21_V_per_m2": -7.48, "asymmetry": 0.38, "isotope": "14N", "quadrupole_coupling_size_MHz": 3.7, "highest_NQR_line_MHz": 3.12}, "N3": {"Vzz_1e21_V_per_m2": 5.16, "asymmetry": 0.12, "isotope": "14N", "quadrupole_coupling_size_MHz": 2.55, "highest_NQR_line_MHz": 1.99}, "N4": {"Vzz_1e21_V_per_m2": -7.3, "asymmetry": 0.4, "isotope": "14N", "quadrupole_coupling_size_MHz": 3.61, "highest_NQR_line_MHz": 3.07}, "N5": {"Vzz_1e21_V_per_m2": 5.21, "asymmetry": 0.2, "isotope": "14N", "quadrupole_coupling_size_MHz": 2.57, "highest_NQR_line_MHz": 2.06}, "N6": {"Vzz_1e21_V_per_m2": -9.52, "asymmetry": 0.06, "isotope": "14N", "quadrupole_coupling_size_MHz": 4.7, "highest_NQR_line_MHz": 3.6}, "H1": {"Vzz_1e21_V_per_m2": 2.73, "asymmetry": 0.06, "isotope": "2H", "quadrupole_coupling_size_MHz": 0.188, "highest_NQR_line_MHz": 0.144}, "H2": {"Vzz_1e21_V_per_m2": 2.75, "asymmetry": 0.06, "isotope": "2H", "quadrupole_coupling_size_MHz": 0.19, "highest_NQR_line_MHz": 0.145}, "H3": {"Vzz_1e21_V_per_m2": 2.72, "asymmetry": 0.1, "isotope": "2H", "quadrupole_coupling_size_MHz": 0.188, "highest_NQR_line_MHz": 0.146}, "H4": {"Vzz_1e21_V_per_m2": 2.63, "asymmetry": 0.08, "isotope": "2H", "quadrupole_coupling_size_MHz": 0.182, "highest_NQR_line_MHz": 0.14}, "H5": {"Vzz_1e21_V_per_m2": 3.37, "asymmetry": 0.16, "isotope": "2H", "quadrupole_coupling_size_MHz": 0.233, "highest_NQR_line_MHz": 0.184}, "H6": {"Vzz_1e21_V_per_m2": 2.66, "asymmetry": 0.11, "isotope": "2H", "quadrupole_coupling_size_MHz": 0.183, "highest_NQR_line_MHz": 0.143}, "H7": {"Vzz_1e21_V_per_m2": 3.24, "asymmetry": 0.17, "isotope": "2H", "quadrupole_coupling_size_MHz": 0.224, "highest_NQR_line_MHz": 0.178}, "H8": {"Vzz_1e21_V_per_m2": 3.31, "asymmetry": 0.18, "isotope": "2H", "quadrupole_coupling_size_MHz": 0.229, "highest_NQR_line_MHz": 0.182}, "H9": {"Vzz_1e21_V_per_m2": 2.65, "asymmetry": 0.07, "isotope": "2H", "quadrupole_coupling_size_MHz": 0.183, "highest_NQR_line_MHz": 0.14}, "H10": {"Vzz_1e21_V_per_m2": 2.62, "asymmetry": 0.05, "isotope": "2H", "quadrupole_coupling_size_MHz": 0.181, "highest_NQR_line_MHz": 0.138}, "H11": {"Vzz_1e21_V_per_m2": 3.27, "asymmetry": 0.16, "isotope": "2H", "quadrupole_coupling_size_MHz": 0.226, "highest_NQR_line_MHz": 0.179}, "H12": {"Vzz_1e21_V_per_m2": 2.59, "asymmetry": 0.05, "isotope": "2H", "quadrupole_coupling_size_MHz": 0.179, "highest_NQR_line_MHz": 0.137}, "H13": {"Vzz_1e21_V_per_m2": 2.66, "asymmetry": 0.07, "isotope": "2H", "quadrupole_coupling_size_MHz": 0.184, "highest_NQR_line_MHz": 0.142}, "H14": {"Vzz_1e21_V_per_m2": 2.58, "asymmetry": 0.06, "isotope": "2H", "quadrupole_coupling_size_MHz": 0.178, "highest_NQR_line_MHz": 0.136}, "Cl1": {"Vzz_1e21_V_per_m2": 9.41, "asymmetry": 0.08, "Vzz_axis": "towards a neighbouring Cd", "isotope": "35Cl", "quadrupole_coupling_size_MHz": 18.6, "highest_NQR_line_MHz": 9.3}, "Cl2": {"Vzz_1e21_V_per_m2": 9.69, "asymmetry": 0.04, "Vzz_axis": "towards a neighbouring Cd", "isotope": "35Cl", "quadrupole_coupling_size_MHz": 19.1, "highest_NQR_line_MHz": 9.57}}}, "structure": {"cell": {"a": 7.147, "b": 8.407, "c": 12.171, "alpha": 71.71, "beta": 79.45, "gamma": 73.71}, "sites": [["Cd", "2i", 0.2387, 0.276, 0.2228], ["C", "2i", 0.0406, 0.8131, 0.1656], ["C", "2i", 0.0338, 0.2498, 0.0074], ["C", "2i", 0.2158, 0.3161, 0.52], ["C", "2i", 0.2914, 0.8964, 0.3792], ["C", "2i", 0.2937, 0.1863, 0.8773], ["C", "2i", 0.3553, 0.209, 0.9828], ["C", "2i", 0.4278, 0.0391, 0.6272], ["C", "2i", 0.4337, 0.7318, 0.4364], ["O", "2i", 0.1204, 0.911, 0.3676], ["O", "2i", 0.4767, 0.8097, 0.9971], ["N", "2i", 0.0847, 0.2041, 0.9085], ["N", "2i", 0.1473, 0.7127, 0.9425], ["N", "2i", 0.1915, 0.2518, 0.0548], ["N", "2i", 0.3011, 0.9416, 0.6491], ["N", "2i", 0.387, 0.0264, 0.3407], ["N", "2i", 0.3922, 0.2073, 0.5716], ["H", "2i", 0.0464, 0.7095, 0.2468], ["H", "2i", 0.018, 0.0632, 0.8148], ["H", "2i", 0.1211, 0.2381, 0.5148], ["H", "2i", 0.1359, 0.4044, 0.5715], ["H", "2i", 0.1707, 0.6694, 0.871], ["H", "2i", 0.1889, 0.8083, 0.1226], ["H", "2i", 0.1583, 0.99, 0.6335], ["H", "2i", 0.2659, 0.7153, 0.9762], ["H", "2i", 0.2574, 0.3908, 0.4322], ["H", "2i", 0.3231, 0.2899, 0.8001], ["H", "2i", 0.3462, 0.8136, 0.6893], ["H", "2i", 0.3786, 0.6772, 0.5266], ["H", "2i", 0.3677, 0.0599, 0.8646], ["H", "2i", 0.458, 0.6362, 0.3879], ["Cl", "2i", 0.0974, 0.61, 0.7001], ["Cl", "2i", 0.455, 0.4584, 0.2177]], "relaxed_in": "r²SCAN+rVV10", "starting_structure": "a measured one from the Crystallography Open Database"}, "ground_state": {"method": "r²SCAN+rVV10", "program": "dft", "energy_above_hull_meV_per_atom": 132, "magnetic_order": "none"}, "notes_on_the_results": {"notes": ["By Löwdin's projections, Cl1's p orbital along the axis of Vzz holds 1.82 electrons, and the two across it 1.94 each on average; Cl2's p orbital along the axis of Vzz holds 1.82 electrons, and the two across it 1.94 each on average. These counts move charge from anions to cations, so they compare only between sites with like neighbours, and to about 0.03 electron. In our tests an imbalance of under 0.2 electron followed the gradient poorly.", "The remaining notes are on the crystal's structure and ground state.", "Its volume ends 7% smaller than in the measured structure from which it began. The calculation leaves out thermal and zero-point expansion."]}, "run_times": {"this_property": ["r²SCAN+rVV10 single point with electric field gradients (66 atoms, 72 k-points): 24 s on 16 vCPUs (AMD EPYC).", "r²SCAN+rVV10 single point (66 atoms, 72 k-points): 76 s on 16 vCPUs (Intel Xeon).", "Together these used 27 vCPU-minutes."]}}